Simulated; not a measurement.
{"material": "amorphous In₇₇Zn₁₃Ge₁₀ oxide", "nominal_atomic_percent": {"Ge": 4.02, "In": 30.99, "O": 59.76, "Zn": 5.23}, "how_its_cells_were_made": "The learned potential PET-MAD-S 1.6 cooled 6 melts of about 99 atoms (starting temperature 3100 to 3500 K) at 67 to 230 K/ps, with its pressure corrected to DFT's, to 45% of their starting temperature, and then to 300 K in a few ps. VASP, in r²SCAN+rVV10 without spin, then relaxed each glass's atoms and volume at 0 K. Springs kept the hot anions from pairing. So fast a quench leaves more disorder than a real glass has, and the composition may really crystallise or unmix.", "cell": "Number 4 of 6. One cell's values scatter about the glass's.", "atoms_in_the_cell": {"Ge": 4, "In": 30, "O": 58, "Zn": 5}, "structure": {"method": "A learned potential's quench, last relaxed in r²SCAN+rVV10 by our DFT code.", "cubic_cell_side_angstrom": 10.894, "positions_angstrom": {"Ge": [[8.44, 2.63, 1.89], [1.42, 5.65, 4.36], [10.11, 3.69, 7.89], [8.75, 7.79, 3.44]], "In": [[8.9, 6.44, 6.85], [6.52, 1.95, 10.11], [1.67, 5.87, 7.32], [6.03, 0.66, 3.34], [3.27, 2.32, 1.54], [8.14, 10.33, 0.82], [4.23, 9.99, 0.9], [2.6, 8.46, 8.81], [0.24, 8.78, 5.66], [6.44, 3.97, 7.27], [4.14, 3.34, 4.41], [10.63, 1.23, 10.66], [10.07, 7.65, 0.62], [5.84, 4.45, 1.88], [3.37, 1.15, 9.48], [0.67, 2.76, 4.73], [1.22, 4.14, 10.14], [5.18, 1.13, 6.55], [0.95, 0.56, 7.14], [6.74, 9.06, 5.96], [0.9, 9.77, 2.42], [9.25, 0.25, 4.59], [4.36, 5.28, 9.96], [10.17, 4.91, 1.96], [9.52, 9.69, 8.35], [3.48, 8.67, 5.75], [2.54, 6.74, 1.32], [8.27, 3.68, 4.97], [6.23, 7.81, 1.5], [7.77, 4.96, 10.03]], "O": [[1.1, 8.29, 0.97], [10.33, 10.76, 1.28], [3.55, 9.98, 9.78], [6.07, 10.05, 1.94], [0.44, 2.67, 6.95], [10.07, 9.34, 3.8], [4.91, 9.89, 6.91], [7.24, 10.66, 4.79], [2.43, 2.66, 3.44], [4.17, 8.02, 1.57], [2.71, 0.09, 2.05], [9.69, 4.56, 6.3], [5.07, 5.0, 3.69], [7.46, 9.35, 7.89], [2.56, 6.36, 3.35], [7.2, 6.85, 3.13], [4.69, 1.26, 0.24], [4.54, 3.28, 6.46], [3.89, 4.32, 0.87], [0.18, 4.54, 3.79], [9.99, 10.51, 6.45], [0.1, 5.2, 8.47], [5.22, 2.5, 2.67], [0.76, 6.73, 5.57], [5.83, 3.95, 9.26], [2.17, 4.5, 5.59], [8.39, 8.55, 1.82], [7.16, 5.33, 5.86], [4.4, 0.89, 4.67], [9.23, 5.79, 0.3], [10.12, 6.86, 2.82], [7.54, 6.35, 8.47], [8.35, 3.64, 8.4], [8.07, 4.06, 2.9], [6.19, 9.03, 10.47], [10.27, 7.9, 7.48], [7.3, 3.3, 0.62], [6.97, 2.36, 5.99], [1.84, 9.43, 7.09], [10.57, 2.93, 9.48], [9.58, 2.22, 4.27], [5.5, 1.03, 8.6], [5.27, 8.02, 4.97], [9.01, 8.82, 10.19], [2.95, 6.83, 10.08], [10.06, 2.84, 1.33], [6.14, 5.95, 0.33], [8.48, 7.87, 5.23], [8.31, 0.89, 10.29], [2.77, 4.42, 8.7], [7.93, 1.05, 2.39], [1.93, 2.12, 10.75], [1.02, 0.75, 4.98], [1.05, 5.3, 0.89], [3.27, 7.16, 7.27], [2.01, 9.23, 4.31], [2.9, 1.32, 7.51], [0.24, 10.86, 9.05]], "Zn": [[7.37, 7.97, 9.39], [5.64, 9.92, 8.79], [6.01, 6.33, 4.61], [2.72, 3.21, 7.19], [2.66, 0.36, 4.06]]}}, "density": {"method": "The volume that VASP's r²SCAN+rVV10 gave after the learned potential's quench.", "known_error": "It was 4% from the measured density (root mean square) in 45 oxide glasses and dense films.", "g_per_cm3": 6.41}, "thermal_conductivity": {"method": "Calculated by the harmonic theory of Allen and Feldman, in r²SCAN+rVV10 without spin, by our plane-wave PAW DFT code. That relaxed the cell's atoms again at its volume, to 0.003 eV/Å, and found its force constants by perturbation theory, at 500 eV and Γ. They were interpolated to 4×4×4 wavevectors, with the long-ranged forces of the Born charges. A mode's diffusivity sums its couplings to the others by the heat flux, and we gave that sum's delta function a Gaussian's standard deviation of 1 meV, which is four spacings of the lower half of the modes. The modes have Bose–Einstein statistics, and the structure is frozen at every temperature. Anharmonicity, the long free paths of sound waves, any electrons' heat and a film's interfaces are left out.", "known_error": "It usually reads low, and it failed its check on films. For about 55 bulk oxide glasses at room temperature, it gave a median 0.8 of the measured value, and 0.65 to 1.1 for eight in ten. About a quarter of those were measured as diffusivities, which we multiplied by our own heat capacities. For 19 oxide and nitride films the median was 0.8 too, but that range was 0.5 to 1.6, and it predicted the changes between one laboratory's films no better than assuming none. In–Zn and In–Ga–Zn oxides read 0.45 to 0.75, and no oxide of Hf or Zr could be checked. Other temperatures are nearly unchecked, and the cold values can be much lower still, as Si₃N₄'s was at 100 K.", "at_300_k_w_per_m_k": 0.729, "along_x_y_and_z_at_300_k_w_per_m_k": [0.681, 0.735, 0.77], "by_temperature_w_per_m_k": {"100 K": 0.429, "150 K": 0.552, "200 K": 0.634, "250 K": 0.69, "300 K": 0.729, "400 K": 0.775, "500 K": 0.8, "600 K": 0.814}}, "dielectric_response": {"method": "Perturbation theory in r²SCAN+rVV10 by our DFT code, on a shifted 2×2×2 mesh, with the ions' part from the harmonic modes at Γ. One soft mode can dominate that part in a cell.", "known_error": "These weren't themselves checked against measurements. In 356 oxide cells both constants were a median 2% above those of a method in VASP, whose static constant erred by about 25% against measured oxides. That one was 1.6 to 1.8 times too high for five of nine films with much La or Zr, and only 0.4 to 0.6 of the four highest measured constants, those of Nb₂O₅, SrTa₂O₆, LaLuO₃ and a bismuth borate.", "electronic_dielectric_constant": 4.35, "static_dielectric_constant": 15.8, "mean_born_charges_e": {"Ge": 3.52, "In": 3.23, "O": -2.1, "Zn": 2.1}}, "notes_on_the_results": {"remarks": ["1 of the 6 melts showed Bragg peaks at first, and ended amorphous only when cooled again, faster."]}, "run_times": ["r²SCAN+rVV10 relaxation, perturbation theory with a field and Allen–Feldman sums in our DFT code (97 atoms): 672 s on 16 vCPUs (AMD EPYC)."]}